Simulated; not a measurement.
{"property": "energy of a planar fault in a random alloy", "host": "GaSb", "host_structure": "zinc-blende", "alloy": "Ga(1−x)Al(x)Sb at x = 0.25", "fault": "intrinsic stacking fault on (1 1 1)", "series": ["The intrinsic stacking fault on (1 1 1) in zinc-blende Ga(1−x)Al(x)Sb"], "definition": "The energy is the excess over the same cell before it slips, for each unit of area. It's the mean over six planes, each slipped in turn in its three directions, with no atoms changing places, and so with no segregation. The alloy is taken as random, in the host's structure, and needn't be stable so.", "method": "r²SCAN, with plane waves and PAW, in a leaning periodic cell of 144 atoms with no vacuum, and one fault in its 21 Å. The cell is a special quasirandom one of our own making, with as many guests in each plane, annealed so that their pairs, and the changes in those on slipping, are near a random alloy's. Its volume and atoms were relaxed. After each slip the atoms and the cell's height relaxed again. The plane waves faded out smoothly about a cutoff of 360 eV, with Gaussian smearing of 0.02 eV, and energies are taken to zero width. The k-mesh was 2×2×1, shifted off Γ. The DFT code's search for lower electronic states ran on each final structure, and included magnetic ones. HSE06 and PBEsol repeated every slip as single points on r²SCAN's structures, at 300 and 300 eV. The structures were scaled by 0.997 for PBEsol, which brings the pure host to that functional's own volume. There is no spin–orbit coupling, and no vibration or temperature. r²SCAN took 3 such cells, from different seeds, and the energy is their mean. The other methods took the first alone, and add r²SCAN's change from that to the mean. The details below are the first's.", "known_errors": "The changes from the pure host missed their check against six measured alloys, of Cu, Ag, Ni and Ge. All fell, as measured, but five fell too far, and the median error was 91% (19 mJ/m²). In Cu that can take the energy below zero, where the measured ones stay positive. The one semiconductor was GeSi, whose measured change is within its own error. Real alloys needn't be random. Denser k-meshes moved three metallic alloys' energies by about 2 mJ/m² or less, which is up to a third of a small one. Six pure metals in this short cell were within 3 mJ/m² of their own records, which is 16% for Ag. Dilute cells from different seeds can be alike, and then understate the error.", "fault_energy_mJ_per_m2": {"r2SCAN": 41.8, "HSE06": 37.4, "PBEsol": 37.4}, "agreement": "The methods agree on the sign. They span 4.4, or 11% of their mean size.", "by_cell_r2SCAN_mJ_per_m2": [41.9, 41.8, 41.8], "by_slip_mJ_per_m2": {"r2SCAN": [41.6, 42.1, 42.0, 41.8, 42.2, 41.8, 42.0, 42.0, 41.5, 41.8, 42.1, 41.7, 42.1, 41.7, 41.5, 42.2, 41.8, 41.5], "HSE06": [37.2, 37.6, 37.5, 37.4, 37.7, 37.4, 37.6, 37.6, 37.2, 37.4, 37.7, 37.3, 37.6, 37.3, 37.2, 37.8, 37.4, 37.2], "PBEsol": [37.1, 37.7, 37.5, 37.3, 37.8, 37.3, 37.5, 37.5, 37.1, 37.4, 37.6, 37.3, 37.6, 37.2, 37.0, 37.8, 37.4, 37.0]}, "standard_deviation_of_single_slips_r2SCAN_mJ_per_m2": 0.2, "at_the_fault_r2SCAN": {"on_the_coarser_mesh_mJ_per_m2": 41.9, "expansion_along_the_normal_ang": 0.034, "bonds_across_a_plane": {"Al–Sb": {"count": 9.0, "mean_ang": 2.673}, "Ga–Sb": {"count": 27.0, "mean_ang": 2.66}}}, "before_the_slip_r2SCAN": {"a_ang": 6.145, "a_over_the_host's": 1.002, "bonds_in_the_cell": {"Al–Sb": {"count": 72.0, "mean_ang": 2.67}, "Ga–Sb": {"count": 216.0, "mean_ang": 2.658}}, "mean_bader_charges_e": {"Ga": 0.39, "Al": 1.82, "Sb": -0.75}, "cell_ang": [[13.036, -7.526, 0.0], [0.0, 15.052, 0.0], [0.0, 0.0, 21.287]], "atoms_ang": ["Ga 2.175 1.255 0.440", "Ga 4.342 5.015 0.450", "Ga 6.505 1.245 0.445", "Al 8.689 5.026 0.443", "Al 10.867 1.254 0.440", "Ga 0.004 12.551 0.434", "Ga 2.188 8.786 0.450", "Ga 4.349 -2.511 0.439", "Ga 6.517 8.784 0.446", "Ga 8.682 -2.515 0.441", "Ga 10.860 -6.271 0.443", "Al 0.003 5.015 0.445", "Sb 2.171 1.266 3.099", "Sb 4.346 5.019 3.107", "Sb 6.504 1.246 3.104", "Sb 8.687 5.028 3.112", "Sb 10.859 1.244 3.109", "Sb -0.013 12.550 3.094", "Sb 2.186 8.778 3.106", "Sb 4.355 -2.518 3.099", "Sb 6.523 8.779 3.104", "Sb 8.694 -2.512 3.101", "Sb 10.863 -6.266 3.105", "Sb 0.002 5.020 3.116", "Ga 4.340 2.514 3.987", "Ga 6.514 6.277 3.996", "Al 8.682 2.507 3.998", "Ga 10.855 6.281 3.992", "Al 0.001 10.033 3.992", "Al 2.172 -1.256 3.986", "Ga 4.356 10.030 3.989", "Ga 6.523 -1.263 3.985", "Ga 8.688 -5.018 3.987", "Ga 10.861 -1.260 3.997", "Ga 0.002 2.515 3.988", "Ga 2.178 6.271 3.995", "Sb 4.346 2.516 6.646", "Sb 6.512 6.273 6.655", "Sb 8.682 2.507 6.668", "Sb 10.851 6.267 6.650", "Sb 0.000 10.036 6.664", "Sb 2.174 -1.271 6.657", "Sb 4.348 10.031 6.649", "Sb 6.532 -1.263 6.645", "Sb 8.684 -5.022 6.645", "Sb 10.863 -1.241 6.655", "Sb 0.013 2.514 6.644", "Sb 2.174 6.281 6.652", "Al -0.003 -0.002 7.538", "Ga 2.180 3.777 7.532", "Al 4.353 -0.005 7.538", "Ga 6.511 3.767 7.540", "Ga 8.691 0.000 7.546", "Ga 10.857 3.758 7.540", "Ga 0.002 7.529 7.542", "Ga 2.178 11.274 7.544", "Ga 4.345 7.528 7.542", "Ga 6.517 -3.768 7.535", "Ga 8.682 7.527 7.532", "Al 10.865 -3.761 7.537", "Sb -0.013 0.008 10.207", "Sb 2.173 3.774 10.193", "Sb 4.353 -0.008 10.207", "Sb 6.503 3.760 10.197", "Sb 8.691 -0.005 10.205", "Sb 10.861 3.753 10.195", "Sb 0.004 7.524 10.200", "Sb 2.185 11.281 10.200", "Sb 4.348 7.527 10.201", "Sb 6.520 -3.764 10.196", "Sb 8.687 7.539 10.193", "Sb 10.866 -3.759 10.209", "Al 2.172 1.258 11.092", "Ga 4.340 5.022 11.085", "Ga 6.518 1.254 11.085", "Al 8.685 5.021 11.084", "Ga 10.867 1.247 11.078", "Al 0.001 12.540 11.088", "Ga 2.177 8.776 11.088", "Ga 4.351 -2.518 11.087", "Ga 6.516 8.786 11.084", "Ga 8.689 -2.514 11.084", "Ga 10.852 -6.263 11.096", "Ga 0.004 5.019 11.088", "Sb 2.169 1.251 13.761", "Sb 4.350 5.018 13.746", "Sb 6.511 1.262 13.743", "Sb 8.693 5.034 13.755", "Sb 10.875 1.259 13.738", "Sb -0.003 12.547 13.759", "Sb 2.174 8.777 13.749", "Sb 4.330 -2.516 13.744", "Sb 6.514 8.784 13.745", "Sb 8.687 -2.519 13.740", "Sb 10.864 -6.270 13.754", "Sb 0.014 5.009 13.745", "Ga 4.337 2.510 14.633", "Ga 6.518 6.280 14.632", "Al 8.695 2.515 14.636", "Ga 10.865 6.280 14.644", "Ga 0.008 10.040 14.633", "Ga 2.168 -1.257 14.644", "Ga 4.341 10.034 14.632", "Al 6.508 -1.258 14.630", "Ga 8.688 -5.023 14.631", "Al 10.866 -1.260 14.631", "Ga 0.001 2.507 14.640", "Ga 2.180 6.266 14.626", "Sb 4.342 2.500 17.290", "Sb 6.531 6.277 17.290", "Sb 8.703 2.498 17.307", "Sb 10.864 6.278 17.300", "Sb 0.005 10.042 17.290", "Sb 2.171 -1.252 17.301", "Sb 4.343 10.048 17.292", "Sb 6.513 -1.253 17.304", "Sb 8.686 -5.013 17.289", "Sb 10.851 -1.263 17.304", "Sb -0.006 2.509 17.299", "Sb 2.176 6.258 17.284", "Ga 0.000 0.003 18.183", "Ga 2.173 3.752 18.175", "Ga 4.340 -0.003 18.186", "Al 6.520 3.759 18.185", "Ga 8.683 -0.010 18.193", "Ga 10.871 3.769 18.178", "Al 0.002 7.523 18.180", "Ga 2.172 11.297 18.183", "Al 4.349 7.528 18.178", "Ga 6.517 -3.760 18.184", "Ga 8.696 7.538 18.177", "Ga 10.854 -3.771 18.184", "Sb 0.001 0.007 20.842", "Sb 2.182 3.757 20.836", "Sb 4.339 -0.005 20.844", "Sb 6.509 3.757 20.855", "Sb 8.680 -0.007 20.847", "Sb 10.872 3.772 20.836", "Sb 0.018 7.531 20.848", "Sb 2.176 11.291 20.845", "Sb 4.351 7.524 20.851", "Sb 6.514 -3.766 20.842", "Sb 8.687 7.540 20.837", "Sb 10.854 -3.767 20.842"]}, "run_times": ["r²SCAN relaxation of the perfect crystal, in the DFT code (2 atoms): 9 s on 8 vCPUs (AMD EPYC).", "r²SCAN relaxation and single point of the perfect alloy, in the DFT code, 3 runs (144 atoms): 557 to 1,003 s each on 16 vCPUs (AMD EPYC, AMD EPYC 9755).", "r²SCAN relaxation and single point of the alloy, slipped on one plane, in the DFT code, 54 runs (144 atoms): 230 to 1,727 s each on 16 vCPUs (AMD EPYC, AMD EPYC 9755, Intel Xeon).", "HSE06 single points on r²SCAN's structures, in the DFT code (144 atoms): 10,126 s on 32 vCPUs (AMD EPYC 9755).", "PBEsol search for the perfect crystal's volume, in the DFT code (2 atoms): 5 s on 8 vCPUs (AMD EPYC).", "PBEsol single points on r²SCAN's structures, in the DFT code, 19 runs (144 atoms): 87 to 196 s each on 16 vCPUs (AMD EPYC, AMD EPYC 9755, Intel Xeon, Intel Xeon 6975P-C, Intel Xeon Platinum 8488C)."]}